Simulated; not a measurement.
{"formula": "Cu2ZnSnS4", "space_group": "Pmn2_1", "property": "Mössbauer parameters", "of": {"nucleus": "119Sn"}, "method": {"name": "r²SCAN", "program": "dft", "known_error": "In our tests its isomer shifts missed 27 measured ones by 0.12 mm/s on average, and its splittings were typically a quarter off, and too large for tin(II)."}, "notes": ["The parameters are for atoms at rest. The splitting has the sign of eQVzz, for the excited nucleus's tabulated quadrupole moment Q of −132 mb (Stone, IAEA, INDC(NDS)-0833, 2021).", "The isomer shift is against CaSnO₃ or SnO₂, from the density at the nucleus by a straight line that is fitted to measured shifts. How well it ranks similar crystals hasn't been tested.", "Spin–orbit coupling is left out, which can move the gradients at and beside Sn. In our tests it moved some heavy elements' by next to nothing, and Bi's in Bi₂Se₃ by over half.", "The remaining notes are on the crystal's structure and ground state.", "A real form can lie above another if it is made at high pressure or temperature. DFT can also misrank two forms, as r²SCAN puts rutile above anatase, and hcp Co above bcc.", "r²SCAN puts Cu's and Ag's filled d levels too high, so such a compound's gap is typically 0.6 to 1.1 eV too narrow, and can close."], "caution": "The crystal's structure or ground state is in some doubt; see the notes after the results.", "structure": {"cell": {"a": 7.606, "b": 6.615, "c": 6.305}, "sites": [["Cu", "4b", 0.2508, 0.1682, 0], ["Zn", "2a", 0, 0.3341, 0.4952], ["Sn", "2a", 0, 0.6639, 0.9957], ["S", "2a", 0, 0.3177, 0.8669], ["S", "2a", 0, 0.6711, 0.383], ["S", "4b", 0.2432, 0.1554, 0.3626]], "relaxed_in": "r²SCAN", "starting_structure": "a calculated one from the Materials Project"}, "values": {"sites": {"Sn": {"isomer_shift_mm_per_s": 1.61, "quadrupole_splitting_mm_per_s": -0.11, "Vzz_1e21_V_per_m2": 1.26, "asymmetry": 0.3, "Vzz_axis": "at 71° to its shortest bond (to S)"}}}, "ground_state": {"method": "r²SCAN", "program": "dft", "energy_above_hull_meV_per_atom": 10, "magnetic_order": "none"}, "notes_on_the_results": {"notes": ["By Löwdin's projections, Sn's valence shell holds 1.24 s and 1.96 p electrons, of which the p orbital along the axis of Vzz holds 0.64 electrons, and the two across it 0.66 each on average. These counts move charge from anions to cations, so they compare only between sites with like neighbours, and to about 0.03 electron. So small an imbalance says little about the gradient. In a few test crystals an s electron was worth about +3.6 mm/s of shift, and a p electron −0.4.", "The remaining notes are on the crystal's structure and ground state.", "Another structure of this formula, a measured one (COD 4328658) in space group I-4, lies 8 meV per atom below the crystal."]}, "run_times": {"this_property": ["r²SCAN single point with electric field gradients (16 atoms, 120 k-points): 17 s on 4 vCPUs (AMD EPYC).", "r²SCAN single point (16 atoms, 120 k-points): 25 s on 4 vCPUs (AMD EPYC).", "Together these used 2.8 vCPU-minutes."]}}